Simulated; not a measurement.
{"formula": "LiMnPO4", "space_group": "Pnma", "property": "relaxed structure and ground state", "method": {"name": "BLYP", "program": "dft", "in_general": "The crystal is relaxed with density functional theory in a plane-wave PAW code, using BLYP, a GGA functional, with spin. DFT starts from a learned potential's guess (PET-MAD or PET-OMat) where that lies near the starting structure, and from the starting structure too where the guess goes far. A few collinear magnetic orders are tried wherever a moment survives, and the relaxation keeps the starting symmetry unless such an order lowers it. All this is at 0 K, for perfectly ordered crystals, without zero-point energy, spin–orbit coupling, a Hubbard U or long-range dispersion forces."}, "values": {"volume_Å3_per_atom": 11.35, "density_g_per_cm3": 3.28, "formation_energy_eV_per_atom": -2.166, "band_gap_eV": 2.35, "least_direct_gap_eV": 2.39, "magnetic_order": "antiferromagnetic", "net_spin_moment_μB_per_formula_unit": 0.0, "largest_atomic_spin_moment_μB": 4.15}, "structure": {"cell": {"a": 10.656, "b": 6.184, "c": 4.823}, "sites": [["Li", "4a", 0, 0, 0], ["Mn", "4c", 0.2171, 0.25, 0.4777], ["P", "4c", 0.4064, 0.25, 0.9135], ["O", "4c", 0.0419, 0.25, 0.7101], ["O", "4c", 0.4032, 0.25, 0.2327], ["O", "8d", 0.1628, 0.5489, 0.282]], "relaxed_in": "BLYP", "starting_structure": "a measured one from the Crystallography Open Database", "before_relaxation": {"space_group": "Pnma", "cell": {"a": 10.46, "b": 6.1, "c": 4.744}, "sites": [["Li", "4a", 0, 0, 0], ["Mn", "4c", 0.2183, 0.25, 0.4719], ["P", "4c", 0.4077, 0.25, 0.9081], ["O", "4c", 0.0439, 0.25, 0.7073], ["O", "4c", 0.4032, 0.25, 0.2336], ["O", "8d", 0.1609, 0.5492, 0.2781]]}}, "measured": ["Measured at an unlisted temperature: a = 10.460 Å, b = 6.100 Å and c = 4.744 Å (Geller and Durand, Acta Crystallographica, 1960; COD 9011037). The relaxed volume is 5.0% larger. In the measured cell, the relaxed fractional coordinates put every atom within 0.03 Å of its measured place."], "notes_on_the_results": {"notes": ["Relaxed LiMnPO₄: space group Pnma, 28 atoms in the primitive cell, 11.35 Å³ per atom, 3.28 g/cm³", "Neighbours: Li has 6 O (2 at 2.13, 2 at 2.23 and 2 at 2.26 Å) [LiO₆ octahedron, angles 70 to 110°]. Mn has 6 O (2 at 2.15, 1 at 2.18 and 3 at 2.31 Å) [MnO₆ octahedron, angles 65 to 118°]. P has 4 O (1 at 1.54, 1 at 1.56 and 2 at 1.58 Å). O1 has 1 P at 1.56 Å, 2 Li at 2.13 Å and 1 Mn at 2.18 Å. O2 has 1 P at 1.54 Å, 2 Li at 2.26 Å and 1 Mn at 2.31 Å. O3 has 1 P at 1.58 Å, 2 Mn at 2.15 and 2.31 Å and 1 Li at 2.23 Å. The shortest Li–Li distance is 3.09 Å, Li–Mn 3.39 Å and Mn–Mn 3.98 Å.", "Formation energy: −2.166 eV per atom, from bcc Li (space group Im-3m), α-Mn (space group I-43m, taken as ferrimagnetic, unlike the real metal), black P (space group Cmce; measured enthalpies usually start from red P or else from white P, which lies higher) and O₂ molecules.", "Magnetism: antiferromagnetic, with no net moment. Spins are opposed in all of the Mn–Mn pairs at 3.98 Å and in none at 4.82 Å. The spins form alternating (010) layers, 3.1 Å apart. The moments within atomic spheres, whose radii are about 0.4 of each atom's shortest bond and so grow with it, are Mn ±4.15, O1 ±0.03 μB.", "This is the lowest state found from 15 collinear starts. On the structure relaxed from parallel spins, rougher runs with fewer k-points give the states these energies in meV per Mn, by the share of Mn–Mn pairs that are opposed: this order (all at 3.99 Å, none at 4.82 Å and all at 5.57 Å), −34; all at 3.99 Å, none at 4.82 Å and none at 5.57 Å, −30; half at 3.99 Å, none at 4.82 Å and half at 5.57 Å, −21; half at 3.99 Å, all at 4.82 Å and half at 5.57 Å, −21; parallel, 0. With each relaxed and with the full k-points, this state lies 35 meV per Mn below parallel spins. The list leaves out further states, from −21 up.", "Band gap (BLYP): 2.35 eV, indirect, from the zone-boundary point k = (0, 0.5, 0) to Γ. The least direct gap is 2.39 eV, at the zone-boundary point k = (0, 0.5, 0). Here k is in the reciprocal axes of the conventional cell."]}, "run_times": {"this_calculation": ["The learned potential PET-OMat, first guess at the structure, which DFT may not use (28 atoms): 9 s on 4 vCPUs (AMD EPYC).", "BLYP single point, 11 runs (spin-polarised): from 11 s (28 atoms, 24 k-points, light settings) to 27 s (56 atoms, 12 k-points, light settings) on 4 vCPUs (AMD EPYC), summing to 2.8 min.", "BLYP single point, 11 runs (spin-polarised): from 6 s (56 atoms, 12 k-points, light settings) to 19 s (28 atoms, 120 k-points) on 16 vCPUs, summing to 1.9 min.", "BLYP relaxation, 2 runs (28 atoms, 36 k-points, spin-polarised): 10 s (7 steps) and 11 s (6 steps) on 16 vCPUs (AMD EPYC).", "BLYP single point with band energies, 2 runs (28 atoms, 120 k-points, spin-polarised): 18 s (bands at 8 k-points) and 24 s (bands at 68 k-points) on 16 vCPUs (AMD EPYC).", "Together these used 59 vCPU-minutes."]}}